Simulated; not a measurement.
{"formula": "Ba3In2Sn4", "space_group": "C2/m", "property": "Bader charges", "method": {"name": "r²SCAN, with Bader's analysis of the density", "program": "our DFT code", "known_error": "In our tests on over 100 crystals, our DFT code's and VASP's mean charges of an element differed by 0.01 e in the median, and by about 0.3 e at most, in perchlorates, where our DFT code's match a calculation with all the electrons."}, "notes": ["Sites are numbered by element in the order of the structure's list, and are given only where an element's atoms differ by 0.05 e or more.", "A Bader charge is not an oxidation state: in a salt it's usually smaller, and in an alloy it also counts how the atoms share the space.", "Our own script averages the atoms' charges, and gives any maximum of the density on a bond between two like atoms of a non-metal or metalloid to those atoms.", "Electrons between the atoms, as in an electride, count as an atom's unless the density has a maximum there.", "The values leave out spin–orbit coupling."], "values": {"mean_charges_e": {"Ba": 1.23, "In": -0.1, "Sn": -0.87}, "charges_of_unlike_sites_e": {"Ba1": 1.27, "Ba2": 1.21, "Sn1": -0.94, "Sn2": -0.81}, "mean_basin_volumes_Å3": {"Ba": 30.4, "In": 29.4, "Sn": 40.3}}, "structure": {"cell": {"a": 13.831, "b": 4.776, "c": 10.07, "beta": 110.71}, "sites": [["Ba", "2a", 0, 0, 0], ["Ba", "4i", 0.3884, 0, 0.3195], ["In", "4i", 0.2975, 0, 0.6593], ["Sn", "4i", 0.1011, 0, 0.3927], ["Sn", "4i", 0.2952, 0, 0.9548]], "relaxed_in": "r²SCAN", "starting_structure": "a calculated one from the Alexandria database"}, "ground_state": {"method": "r²SCAN", "program": "our DFT code", "energy_above_hull_meV_per_atom": 20, "magnetic_order": "none"}, "run_times": {"this_property": ["Our DFT code, r²SCAN single point with Bader charges (9 atoms, 288 k-points): 18 s on 16 vCPUs (AMD EPYC)."]}}